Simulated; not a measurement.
{"formula": "Sr3DyRhO6", "space_group": "R-3c", "property": "phonon spectrum", "method": {"name": "harmonic phonons by finite displacements in r²SCAN", "program": "Our DFT code for the forces and phonopy 4.13 for the interpolation, with our own scripts for the force constants and sums", "known_error": "In our tests of r²SCAN on insulators without moments, the highest optical frequency at Γ, without any longitudinal shift, was typically 1.3% from the measured one (91 crystals) and the entropy at 298 K 1.2% (62), with nine in ten within about 6 and 4%, but one soft polar mode was 30% too low."}, "notes": ["The force constants are from frozen waves at 4 distinct wavevectors, on a superlattice that is at least 13 Å across.", "The LO–TO splitting is from Born charges and ε∞ found by perturbation theory in our DFT code with r²SCAN.", "The optical frequencies at Γ are without the shift of the longitudinal modes.", "The sums over the modes are given whether or not the crystal survives to each temperature, and leave out anharmonicity and thermal expansion.", "The sums also lack the part of the 4f electrons that are held in the core.", "An instability between the calculated wavevectors could be missed, as could a weak one to a uniform strain.", "The Debye temperature is that of a Debye spectrum with the same mean frequency, and can lie far from the usual one, which rests on the sound waves.", "The dispersion's lines are in the reciprocal axes of the conventional cell, and run from Γ up to the wave that doubles the primitive cell. A point with * is interpolated, which is least sure for the lowest branches, and can make a real mode imaginary. At ζ = 0 the longitudinal modes have their shift for that direction.", "Wavevectors q are in the reciprocal axes of the conventional cell.", "Our tests of these vibrations against measurement had no crystal with a partly filled 4f shell in the core.", "The remaining notes are on the crystal's structure and ground state.", "Dy is calculated as trivalent, with its 4f electrons held in the core, so their moment and levels are left out. Its PAW file is pslibrary's, regenerated with an added f projector that was set by agreement with VASP.", "The gap in r²SCAN is usually too narrow, but the 4f levels that are left out, above all Pr's and Tb's, can really lie inside a wide gap, and make the real one narrower still."], "structure": {"cell": {"a": 9.777, "c": 11.318}, "sites": [["Sr", "18e", 0.3695, 0, 0.25], ["Dy", "6a", 0, 0, 0.25], ["Rh", "6b", 0, 0, 0], ["O", "36f", 0.0224, 0.1789, 0.3876]], "relaxed_in": "r²SCAN", "starting_structure": "a calculated one from the Materials Project"}, "values": {"has_imaginary_modes": false, "highest_frequency_cm-1": 599, "optical_frequencies_at_gamma_cm-1": [95, 95, 112, 114, 119, 119, 122, 125, 125, 132, 142, 145, 145, 154, 154, 161, 161, 168, 168, 169, 186, 188, 188, 200, 200, 211, 218, 224, 225, 247, 260, 260, 288, 306, 306, 316, 316, 345, 345, 370, 370, 380, 380, 388, 388, 389, 399, 413, 413, 453, 482, 486, 486, 486, 518, 518, 527, 527, 536, 536, 538, 550, 581], "highest_longitudinal_frequency_at_gamma_cm-1": 599, "frequencies_at_zone_boundary_cm-1": {"q = (1/2, 0, 1/2)": [66, 66, 76, 76, 114, 114, 118, 118, 126, 126, 129, 129, 135, 135, 139, 139, 142, 142, 157, 157, 167, 167, 182, 182, 188, 188, 196, 196, 199, 199, 246, 246, 265, 265, 269, 269, 296, 296, 332, 332, 344, 344, 378, 378, 383, 383, 388, 388, 398, 398, 414, 414, 480, 480, 499, 499, 505, 505, 514, 514, 528, 528, 569, 569, 573, 573], "q = (0, 1/2, 1)": [76, 88, 89, 105, 106, 107, 109, 112, 117, 120, 128, 131, 135, 135, 145, 147, 148, 155, 162, 165, 170, 172, 176, 183, 184, 184, 184, 192, 192, 203, 230, 231, 241, 269, 270, 277, 292, 310, 316, 340, 344, 348, 360, 376, 379, 382, 395, 397, 402, 402, 408, 431, 479, 484, 492, 497, 501, 513, 513, 521, 541, 541, 550, 551, 583, 584], "q = (0, 0, 3/2)": [103, 103, 103, 103, 112, 112, 119, 119, 121, 121, 121, 121, 137, 137, 137, 137, 164, 164, 167, 167, 167, 167, 170, 170, 178, 178, 178, 178, 188, 188, 238, 238, 262, 262, 262, 262, 295, 295, 342, 342, 342, 342, 373, 373, 373, 373, 399, 399, 399, 399, 405, 405, 494, 494, 499, 499, 499, 499, 525, 525, 557, 557, 557, 557, 567, 567]}, "dispersion_cm-1": {"(ζ, 0, 0)": {"ζ = 0": [0, 0, 0, 95, 95, 112, 114, 119, 119, 122, 125, 125, 132, 142, 145, 145, 154, 154, 161, 161, 168, 169, 182, 186, 187, 200, 200, 211, 218, 224, 225, 238, 247, 260, 260, 288, 306, 311, 316, 316, 345, 353, 370, 370, 380, 380, 388, 388, 389, 399, 413, 416, 453, 482, 486, 486, 511, 518, 518, 527, 536, 536, 538, 550, 581, 599], "ζ = 3/4*": [80, 81, 89, 94, 109, 113, 113, 114, 118, 122, 127, 127, 130, 143, 144, 147, 150, 156, 162, 167, 168, 171, 173, 177, 179, 183, 188, 191, 194, 208, 232, 232, 241, 257, 277, 278, 301, 304, 322, 338, 344, 345, 372, 376, 379, 385, 386, 393, 400, 403, 409, 427, 478, 486, 492, 498, 506, 508, 510, 525, 541, 543, 550, 554, 579, 581], "ζ = 3/2": [76, 88, 89, 105, 106, 107, 109, 112, 117, 120, 128, 131, 135, 135, 145, 147, 148, 155, 162, 165, 170, 172, 176, 183, 184, 184, 184, 192, 192, 203, 230, 231, 241, 269, 270, 277, 292, 310, 316, 340, 344, 348, 360, 376, 379, 382, 395, 397, 402, 402, 408, 431, 479, 484, 492, 497, 501, 513, 513, 521, 541, 541, 550, 551, 583, 584]}, "(ζ, ζ, 0)": {"ζ = 0": [0, 0, 0, 95, 95, 112, 114, 119, 119, 122, 125, 125, 132, 142, 145, 145, 154, 154, 161, 161, 168, 169, 182, 186, 187, 200, 200, 211, 218, 224, 225, 238, 247, 260, 260, 288, 306, 311, 316, 316, 345, 353, 370, 370, 380, 380, 388, 388, 389, 399, 413, 416, 453, 482, 486, 486, 511, 518, 518, 527, 536, 536, 538, 550, 581, 599], "ζ = 1/3*": [59, 68, 92, 102, 105, 107, 109, 115, 119, 122, 127, 129, 134, 135, 138, 142, 152, 157, 166, 167, 169, 170, 178, 178, 186, 189, 189, 196, 198, 218, 229, 231, 243, 264, 268, 276, 295, 315, 316, 337, 340, 349, 361, 377, 380, 381, 389, 393, 402, 403, 407, 425, 472, 489, 492, 498, 508, 509, 514, 515, 533, 543, 550, 550, 583, 588], "ζ = 1/2": [76, 88, 89, 105, 106, 107, 109, 112, 117, 120, 128, 131, 135, 135, 145, 147, 148, 155, 162, 165, 170, 172, 176, 183, 184, 184, 184, 192, 192, 203, 230, 231, 241, 269, 270, 277, 292, 310, 316, 340, 344, 348, 360, 376, 379, 382, 395, 397, 402, 402, 408, 431, 479, 484, 492, 497, 501, 513, 513, 521, 541, 541, 550, 551, 583, 584]}, "(0, 0, ζ)": {"ζ = 0": [0, 0, 0, 95, 95, 112, 114, 119, 119, 122, 125, 125, 135, 142, 145, 145, 154, 154, 161, 161, 168, 168, 169, 186, 187, 187, 200, 200, 211, 218, 224, 245, 260, 260, 277, 288, 306, 306, 316, 316, 345, 345, 370, 370, 380, 380, 388, 388, 389, 413, 413, 439, 482, 486, 486, 486, 518, 518, 527, 527, 536, 536, 538, 550, 569, 581], "ζ = 3/4*": [68, 68, 96, 96, 99, 109, 113, 113, 121, 121, 127, 134, 136, 138, 138, 147, 152, 152, 164, 164, 164, 173, 175, 175, 175, 175, 191, 195, 198, 198, 236, 249, 253, 253, 271, 293, 293, 303, 329, 329, 348, 348, 377, 377, 386, 386, 388, 388, 399, 399, 405, 433, 476, 486, 486, 500, 504, 507, 507, 530, 530, 552, 561, 561, 561, 578], "ζ = 3/2": [103, 103, 103, 103, 112, 112, 119, 119, 121, 121, 121, 121, 137, 137, 137, 137, 164, 164, 167, 167, 167, 167, 170, 170, 178, 178, 178, 178, 188, 188, 238, 238, 262, 262, 262, 262, 295, 295, 342, 342, 342, 342, 373, 373, 373, 373, 399, 399, 399, 399, 405, 405, 494, 494, 499, 499, 499, 499, 525, 525, 557, 557, 557, 557, 567, 567]}}, "density_of_states": {"bin_width_cm-1": 40, "percent_of_modes": [0, 2, 11, 15, 16, 4, 6, 4, 6, 11, 4, 1, 10, 6, 4]}, "mean_frequency_cm-1": 289, "mean_frequency_by_element_cm-1": {"Sr": 145, "Dy": 155, "Rh": 251, "O": 389}, "debye_temperature_of_the_mean_frequency_K": 553, "widest_gap_cm-1": 14, "branch_groups": [{"branches": 42, "range_cm-1": [0, 353], "kinetic_energy_percent": {"Sr": 43, "O": 33, "Dy": 14, "Rh": 11}}, {"branches": 10, "range_cm-1": [360, 439], "kinetic_energy_percent": {"O": 93}}, {"branches": 14, "range_cm-1": [453, 599], "kinetic_energy_percent": {"O": 93}}], "zero_point_energy_meV_per_atom": 53.7, "vibrational_free_energy_meV_per_atom": {"50 K": 53, "100 K": 52, "200 K": 40, "298 K": 20, "600 K": -79, "1000 K": -268}, "vibrational_entropy_J_per_K_mol_atoms": {"50 K": 1.5, "100 K": 6.1, "200 K": 15.5, "298 K": 23.2, "600 K": 38.9, "1000 K": 51.3}, "isochoric_heat_capacity_J_per_K_mol_atoms": {"50 K": 3.7, "100 K": 9.9, "200 K": 17.4, "298 K": 20.7, "600 K": 23.7, "1000 K": 24.5}, "isochoric_specific_heat_at_298_K_J_per_g_K": 0.365, "mean_on_site_force_constant_N_per_m": {"Sr": 119, "Dy": 300, "Rh": 488, "O": 157}, "rms_displacement_along_one_axis_at_298_K_Å": {"Sr": 0.074, "Dy": 0.062, "Rh": 0.055, "O": 0.081}, "rms_displacement_along_one_axis_at_0_K_Å": {"Sr": 0.038, "Dy": 0.029, "Rh": 0.03, "O": 0.057}, "rms_displacement_by_axis_at_298_K_Å": {"Sr": {"c": 0.074, "perpendicular to c": 0.075}, "Dy": {"c": 0.057, "perpendicular to c": 0.065}, "Rh": {"c": 0.052, "perpendicular to c": 0.057}, "O": {"c": 0.074, "perpendicular to c": 0.085}}}, "ground_state": {"method": "r²SCAN", "program": "our DFT code", "energy_above_hull_meV_per_atom": 0, "magnetic_order_without_4f_moments": "none"}, "notes_on_the_results": {"notes": ["The zone's boundary is listed only where a wave doubles the cell. The softest mode there has 39% of its kinetic energy on Sr, 36% on Dy, 14% on O and 11% on Rh, and moves the atoms mostly perpendicular to c. Dy moves furthest."]}, "run_times": {"this_property": ["Our DFT code, r²SCAN single point (22 atoms, 4×4×4 k-mesh): 16 s on 4 vCPUs (AMD EPYC).", "Our DFT code, r²SCAN single point, 56 runs: from 13 s (22 atoms, 4×4×4 k-mesh) to 44 s (44 atoms, 32 k-points) on 16 vCPUs (AMD EPYC), summing to 25 min.", "Our DFT code, r²SCAN DFPT permittivity and Born charges with their ground state (22 atoms, 54 k-points, 96-point k-mesh for the field's response in a reduced basis): 3.0 min on 16 vCPUs (AMD EPYC).", "phonopy, phonon spectrum and thermal properties from given force constants (22 atoms): 4 s on 4 vCPUs (AMD EPYC).", "phonopy, phonon density of states from given force constants (22 atoms): 3 s on 4 vCPUs (AMD EPYC).", "phonopy, phonon dispersion from given force constants (22 atoms): 2 s on 4 vCPUs (AMD EPYC).", "Together these used 7.4 vCPU-hours."]}}